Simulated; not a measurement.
{"title": "On bare bixbyite In₂O₃(111), MoF₆ hands one F to one In atom, while the rest of it bonds to an O atom", "sort": "barrier of a ligand's transfer to an oxide", "process": "A model of a step in thermal atomic layer etching. Materials and reagents are varied systematically, so this pair needn't be a known or workable etch.", "equation": "O* + MoF₆ → O–MoF₅* + F*", "notation": "A star marks what is bound to the surface. Each gas is the one written molecule, though some would condense or form dimers, as those of Al and Ga do strongly.", "surface": "bare bixbyite In₂O₃(111). The reacting atom is one of the top In atoms, chosen for its low coordination. It starts with 5 O as neighbours. Only paths that hand the ligand to that atom were searched.", "series": [{"series": "On oxides, MoF₆ hands one F to a metal atom, while the rest of it bonds to an O atom", "what_changes": "the surface", "here": "bare bixbyite In₂O₃(111)"}, {"series": "On the (111) face of a bixbyite oxide, MoF₆ hands one F to a metal atom, while the rest of it bonds to an O atom", "what_changes": "the compound", "here": "In₂O₃"}, {"series": "On bare bixbyite In₂O₃(111), a reagent hands one F to one In atom, while the rest of it bonds to an O atom", "what_changes": "the reagent", "here": "MoF₆"}], "method": {"slab": "The slab was cut from the bulk crystal, with 3 trilayers, of which the lowest is held. Its back is bare and relaxed. For this record DFT relaxed all but the 40 held atoms of the slab's 120 (In₄₈O₇₂), in a periodic cell of 14.32 by 14.32 Å at 120° (1.78 nm²) that is 25 Å high.", "dft": "Plane-wave PAW DFT, with a cutoff of 570 eV (around which the plane waves fade out), the Γ point alone, Gaussian smearing of 0.02 eV and a dipole correction. Each gas is one molecule in a box, at the same cutoff. Structures were converged on r²SCAN+rVV10's own forces, to 0.03 eV/Å unless a doubt says otherwise, by our optimiser, in which a learned potential only chooses the next point. Each energy is then a single point with a search for lower electronic states, magnetic ones included. The values in HSE06-D3(BJ), rev-vdW-DF2 and RPBE are such single points on r²SCAN+rVV10's structures, and not those methods' own minima or saddles. RPBE has no dispersion term, so can put a state that dispersion binds, as it does a large adsorbed molecule, far too high.", "search": "Paths were searched with the potential PET-MAD (PET-MAD-S 1.6, learned from r²SCAN without spin), with D3(BJ) added. From 48 choices of reacting atoms it relaxed 224 poses with the bonds half made, tried to climb from 32 of them to saddles, and drove the bonds from 20 other starts, and found 20 paths, repeats included. The choices were of these sorts: Mo goes to a bridging O of the same In atom; Mo goes to a bridging O that isn't bonded to that In atom. 3 of the lowest paths were then tried in DFT. The record gives one that runs downhill from the gas if there is one, and otherwise the lowest, preferring those without side reactions. Each saddle has a negative curvature in DFT, and was followed down on both sides. A lower path, or another reaction altogether, may exist. Any barrier between the gas and the path's start wasn't searched for in DFT. DFT relaxed the adsorbed complex from a given start, which came from a separate calculation of this gas's adsorption anywhere on this face.", "zero_point_terms": "They are harmonic, from the vibrations of 15 atoms at and around the reacting bonds, with all the others held.", "warnings": "The optimiser's points go through the program's interface for dynamics, which can warn of a trajectory's energy whenever the search jumps to an unrelated structure. A real change of electronic state at a given structure shows against its single point, and is then listed as a doubt."}, "known_errors": ["This sort of step hasn't been checked against measurements on surfaces.", "A search with twice the effort and another seed led DFT to a highest saddle or a product over 0.1 eV lower in 8 of 28 repeated cases (by up to 1.19 eV), and to another sort of outcome in 3. On bare oxides alone, it found a lower one in 4 of 7. A finer k-mesh changed 14 cases' energies by 0.003 eV on average (0.4% of their mean size), and by at most 0.01.", "Molecules and crystals passed our check of the changes between like cases, against measured or tabulated enthalpies, which include the vibrations that these energies lack. r²SCAN+rVV10's mean errors, with their shares of the enthalpies' mean size, were 0.17 eV (5%) for 19 sublimations of halides, 0.10 eV (9%) for 13 gaseous dimers and adducts, 0.31 eV (33%) for 9 gas reactions that each exchange two to four F for Cl (half of it from InF₃ alone) and 0.33 eV (35%) for 4 reactions that form gaseous acetylacetonates. In the first two groups its values mostly lie above the enthalpies. On r²SCAN+rVV10's structures the four shares were 4, 8, 50 and 52% in HSE06-D3(BJ); 11, 10, 39 and 46% in rev-vdW-DF2; 43, 42, 41 and 53% in RPBE; 4, 5, 35 and 24% in ωB97M-V.", "Energies are electronic ones, extrapolated to no smearing, with no zero-point, thermal or entropy terms and no spin–orbit coupling. They hold for this slab and coverage, and the slab's size wasn't varied for this case.", "Products in which the halogen has also taken the site of one of the surface's O weren't sought, so the series leave out the few that turned up. "], "reacting_bonds": {"site_and_mechanism": "Mo goes to a bridging O of the same In atom", "bonds_to_form": ["F125–In107", "Mo121–O116"], "bonds_to_break": ["Mo121–F125"], "bonds_free_to_break_or_stay": ["O116–In107"]}, "outcome": "One saddle was found on the path.", "values": [{"quantity": "barrier", "definition": "The energy of the saddle less that of the adsorbed complex. The path itself starts 0.19 eV above the latter, and no barrier between those two was calculated.", "eV": {"r²SCAN+rVV10": 0.41, "HSE06-D3(BJ)": 0.44, "rev-vdW-DF2": 0.29, "RPBE": 0.13}, "agreement": "The slab's 3 methods with dispersion span 0.15 eV, or 37% of r²SCAN+rVV10's value.", "zero_point_term_to_add_eV": {"r²SCAN+rVV10": -0.02}}, {"quantity": "saddle's energy from the gas", "definition": "The energy of the saddle less that of the reactants apart. It's negative where the saddle lies below the gas's level.", "eV": {"r²SCAN+rVV10": -1.72, "HSE06-D3(BJ)": -1.65, "rev-vdW-DF2": -1.15, "RPBE": -0.18}, "agreement": "The slab's 3 methods with dispersion agree on the sign, and span 0.57 eV, or 33% of r²SCAN+rVV10's value. RPBE, without dispersion, has the same sign as r²SCAN+rVV10.", "zero_point_term_to_add_eV": {"r²SCAN+rVV10": 0.03}}, {"quantity": "reverse barrier", "definition": "The energy of the saddle less that of the path's end.", "eV": {"r²SCAN+rVV10": 0.5, "HSE06-D3(BJ)": 0.45, "rev-vdW-DF2": 0.52, "RPBE": 0.51}, "agreement": "The slab's 3 methods with dispersion span 0.07 eV, or 14% of r²SCAN+rVV10's value.", "zero_point_term_to_add_eV": {"r²SCAN+rVV10": 0.01}}, {"quantity": "largest rise", "definition": "Each method's own largest rise from one state to a later one, between the reactants and the products, among the states that it calculated. In r²SCAN+rVV10 it's from the adsorbed complex to the saddle.", "eV": {"r²SCAN+rVV10": 0.41, "HSE06-D3(BJ)": 0.44, "rev-vdW-DF2": 0.29, "RPBE": 0.18}, "agreement": "The slab's 3 methods with dispersion span 0.15 eV, or 37% of r²SCAN+rVV10's value.", "zero_point_term_to_add_eV": {"r²SCAN+rVV10": -0.02}}, {"quantity": "adsorption energy", "definition": "The energy of the adsorbed complex less that of the reactants apart. It's negative where the gas binds. That state is a chemically bound adduct, with Mo121–O119 formed.", "eV": {"r²SCAN+rVV10": -2.13, "HSE06-D3(BJ)": -2.09, "rev-vdW-DF2": -1.43, "RPBE": -0.31}, "agreement": "The slab's 3 methods with dispersion agree on the sign, and span 0.70 eV, or 33% of r²SCAN+rVV10's value. RPBE, without dispersion, has the same sign as r²SCAN+rVV10.", "zero_point_term_to_add_eV": {"r²SCAN+rVV10": 0.05}}, {"quantity": "reaction energy", "definition": "The energy of the path's end less that of the reactants apart. It's negative where the step releases energy. The product is the minimum in which this path ends, and may not be the lowest.", "eV": {"r²SCAN+rVV10": -2.21, "HSE06-D3(BJ)": -2.1, "rev-vdW-DF2": -1.67, "RPBE": -0.69}, "agreement": "The slab's 3 methods with dispersion agree on the sign, and span 0.54 eV, or 24% of r²SCAN+rVV10's value. RPBE, without dispersion, has the same sign as r²SCAN+rVV10.", "zero_point_term_to_add_eV": {"r²SCAN+rVV10": 0.02}}, {"quantity": "reaction energy to the lowest product found, with a halogen in the site of an O", "definition": "The same equation's energy, to a product that DFT relaxed from a given start, which came from a separate calculation of this gas's adsorption anywhere on this face. No path to that product is given. Its route or site: Mo goes to a bridging O that isn't bonded to that In atom. In it In107 is bonded to O116, O110, O109, O78 and O89; O119 is bonded to Mo121; Mo121 is bonded to O119, F126, F127, F125, F124 and F123; F122 is bonded to In100, In105 and In98. In that product the ligand is mainly on another metal atom than the reacting one.", "eV": {"r²SCAN+rVV10": -3.91, "HSE06-D3(BJ)": -4.08, "rev-vdW-DF2": -3.16, "RPBE": -2.31}, "agreement": "The slab's 3 methods with dispersion agree on the sign, and span 0.92 eV, or 24% of r²SCAN+rVV10's value. RPBE, without dispersion, has the same sign as r²SCAN+rVV10."}], "rate_constants": {"about": "log₁₀ of rates in s⁻¹ over one saddle at one site, by harmonic transition-state theory. Each takes its method's energies, and r²SCAN+rVV10's quantum vibrations of the atoms that the zero-point terms cover, with those under 50 cm⁻¹ raised to that. The spread is that of the methods with dispersion. It isn't the whole error, since tunnelling, other paths, anharmonic motion and the other atoms' entropy are left out. None is given where a barrier is too low for the theory, or from a molecule that the method binds by under 3kT. They haven't been checked against measurements, and aren't rates of growth or etching.", "tables": [{"of": "From the adsorbed complex over the saddle. The molecule can desorb instead, so this doesn't rank gases by how readily they react.", "rates": [{"celsius": 150, "log10_per_second": {"r²SCAN+rVV10": 8.6, "HSE06-D3(BJ)": 8.2, "rev-vdW-DF2": 10.1, "RPBE": 12.0}, "spread_in_decades": 1.9}, {"celsius": 250, "log10_per_second": {"r²SCAN+rVV10": 9.5, "HSE06-D3(BJ)": 9.2, "rev-vdW-DF2": 10.7, "RPBE": null}, "spread_in_decades": 1.5}, {"celsius": 350, "log10_per_second": {"r²SCAN+rVV10": 10.2, "HSE06-D3(BJ)": 9.9, "rev-vdW-DF2": 11.2, "RPBE": null}, "spread_in_decades": 1.3}]}, {"of": "Backwards from the path's end over the saddle.", "rates": [{"celsius": 150, "log10_per_second": {"r²SCAN+rVV10": 6.1, "HSE06-D3(BJ)": 6.7, "rev-vdW-DF2": 5.9, "RPBE": 6.0}, "spread_in_decades": 0.8}, {"celsius": 250, "log10_per_second": {"r²SCAN+rVV10": 7.3, "HSE06-D3(BJ)": 7.7, "rev-vdW-DF2": 7.1, "RPBE": 7.1}, "spread_in_decades": 0.6}, {"celsius": 350, "log10_per_second": {"r²SCAN+rVV10": 8.1, "HSE06-D3(BJ)": 8.4, "rev-vdW-DF2": 7.9, "RPBE": 7.9}, "spread_in_decades": 0.5}]}]}, "notes": ["The ligand lands beside the reacting atom, on In102 and In105, and not In107.", "The bond Mo121–O116 is already made at the path's start, so the reagent is chemically bound there, and any barrier to that bond's forming is unknown."], "states": {"about": "All of these are r²SCAN+rVV10's, unless a key names another method. An atom's number is its place in the cell, and a bonded neighbour is any atom within about 1.3 times the sum of the covalent radii, which at a saddle can be a mere contact. Energies count from the surface before the step, with any arriving gas far away. An imaginary wavenumber is from DFT's curvature along a direction that the optimiser's model gave, so its size is a lower limit. A slab's gap and edges are those of the whole thin slab at its k-points, surface states and underside included, so they aren't the material's own. Where a molecule has no bound empty level, its LUMO is a state of its box. The dipole is the whole cell's, and is positive where its positive end is on top. A bond is called parted once it's over a fifth longer than at first, so its atoms can still be bonded neighbours.", "in_order": [{"state": "the surface before the step", "is": "a minimum", "lengths_Å": {"O116–In107": 2.1}, "bonded_neighbours_Å": {"In107": "O116 2.10, O78 2.13, O109 2.13, O110 2.15, O89 2.30", "O116": "In107 2.10, In105 2.15, In93 2.15"}, "bader_charges_e": {"In107": 1.91, "O116": -1.25}, "gap_eV": {"r²SCAN+rVV10": 1.42, "HSE06-D3(BJ)": 2.39}, "band_edges_from_the_vacuum_eV": {"r²SCAN+rVV10": {"highest_filled": -6.51, "lowest_empty": -5.09}, "HSE06-D3(BJ)": {"highest_filled": -7.19, "lowest_empty": -4.8}}, "dipole_e_Å": 0.0}, {"state": "the arriving gas", "is": "a molecule of MoF₆", "lengths_Å": {"Mo121–F125": 1.83}, "bonded_neighbours_Å": {"Mo121": "F124 1.83, F127 1.83, F126 1.83, F122 1.83, F125 1.83, F123 1.83", "F125": "Mo121 1.83"}, "bader_charges_e": {"Mo121": 3.25, "F125": -0.54}, "homo_lumo_gap_eV": {"r²SCAN+rVV10": 4.87, "HSE06-D3(BJ)": 6.23}}, {"state": "the adsorbed complex", "is": "a minimum off the path, the lowest that was found with the gas whole, which may lie at another site", "energy_eV": -2.13, "lengths_Å": {"Mo121–F125": 1.85, "Mo121–O119": 1.82, "F126–In105": 2.12}, "bonded_neighbours_Å": {"In105": "O89 2.10, O86 2.13, O81 2.15, O116 2.15, O119 2.42, F126 2.12", "O119": "Mo121 1.82, In98 2.32, In105 2.42", "Mo121": "O119 1.82, F122 1.85, F125 1.85, F124 1.85, F127 1.86, F126 2.09, F123 2.18", "F125": "Mo121 1.85", "F126": "Mo121 2.09, In105 2.12"}, "bader_charges_e": {"In105": 2.0, "O119": -1.08, "Mo121": 3.12, "F125": -0.56, "F126": -0.7, "sum over the atoms from the gas": -0.55}, "gap_eV": {"r²SCAN+rVV10": 1.46, "HSE06-D3(BJ)": 2.45}, "dipole_e_Å": -0.85, "other_bonds_since_the_reactants": "In94–F123, In105–F126 and O119–Mo121 formed, and In100–O119 parted"}, {"state": "the path's start", "is": "a minimum", "energy_eV": -1.94, "lengths_Å": {"F125–In107": 3.39, "Mo121–O116": 1.85, "Mo121–F125": 2.15, "O116–In107": 2.34}, "bonded_neighbours_Å": {"In107": "O110 2.10, O109 2.11, O78 2.15, O89 2.25, O116 2.34, F124 2.16", "O116": "Mo121 1.85, In93 2.28, In107 2.34, In105 2.59", "Mo121": "F127 1.84, F123 1.84, F126 1.85, F122 1.87, F124 2.03, F125 2.15, O116 1.85", "F125": "In105 2.12, Mo121 2.15"}, "bader_charges_e": {"In107": 1.99, "O116": -1.11, "Mo121": 3.12, "F125": -0.71, "sum over the atoms from the gas": -0.5}, "gap_eV": {"r²SCAN+rVV10": 1.42, "HSE06-D3(BJ)": 2.4}, "dipole_e_Å": -0.78, "other_bonds_since_the_reactants": "In105–F125 and In107–F124 formed, and In105–O116 parted"}, {"state": "the saddle", "is": "a saddle", "energy_eV": -1.72, "lengths_Å": {"F125–In107": 3.42, "Mo121–O116": 1.8, "Mo121–F125": 2.88, "O116–In107": 2.39}, "angles_deg": {"Mo121–F125–In107": 65, "O116–In107–F125": 56, "F125–Mo121–O116": 71, "In107–O116–Mo121": 109}, "imaginary_wavenumber_per_cm": 100, "bonded_neighbours_Å": {"In107": "O110 2.09, O109 2.11, O78 2.14, O89 2.22, O116 2.39, F124 2.22", "O116": "Mo121 1.80, In93 2.35, In107 2.39", "Mo121": "O116 1.80, F123 1.84, F127 1.84, F122 1.85, F126 1.85, F124 1.98", "F125": "In105 2.04"}, "bader_charges_e": {"In107": 1.98, "O116": -1.06, "Mo121": 3.11, "F125": -0.76, "sum over the atoms from the gas": -0.55}, "gap_eV": {"r²SCAN+rVV10": 1.41, "HSE06-D3(BJ)": 2.39}, "dipole_e_Å": -0.65, "other_bonds_since_the_reactants": "In105–F125 and In107–F124 formed, and In105–O116 parted"}, {"state": "the path's end", "is": "a minimum", "energy_eV": -2.21, "lengths_Å": {"F125–In107": 3.92, "Mo121–O116": 1.77, "Mo121–F125": 4.17, "O116–In107": 2.43}, "bonded_neighbours_Å": {"In107": "O110 2.08, O109 2.09, O78 2.12, O89 2.16, O116 2.43, F124 2.34", "O116": "Mo121 1.77, In93 2.35, In107 2.43", "Mo121": "O116 1.77, F122 1.82, F126 1.83, F123 1.85, F127 1.92, F124 1.94", "F125": "In102 2.19, In105 2.28"}, "bader_charges_e": {"In107": 1.95, "O116": -1.01, "Mo121": 3.12, "F125": -0.78, "sum over the atoms from the gas": -0.65}, "gap_eV": {"r²SCAN+rVV10": 0.89, "HSE06-D3(BJ)": 1.85}, "dipole_e_Å": -0.43, "other_bonds_since_the_reactants": "In102–F125, In105–F125, In105–F127 and In107–F124 formed, and In105–O116 parted"}]}, "structures": {"about": "Positions in Å of the reacting groups and the atoms that hold them, with the vacuum along +z. The minima and saddles are r²SCAN+rVV10's. The slab is periodic in its plane, so two bonded atoms may be printed a cell apart.", "the path's start": "O78 5.52 3.11 11.02; O89 3.30 4.12 12.40; In93 3.30 -0.26 12.83; In102 3.66 6.25 12.87; In105 1.69 2.87 13.11; In107 5.28 3.36 13.15; O109 6.98 2.15 13.44; O110 5.55 5.43 13.38; O116 3.84 1.67 13.91; Mo121 3.69 1.82 15.75; F122 3.77 -0.05 15.74; F123 3.46 2.88 17.24; F124 4.88 3.40 15.27; F125 2.45 3.41 15.02; F126 5.32 1.44 16.53; F127 1.95 1.32 16.07", "the saddle": "O78 5.56 3.10 11.00; O89 3.34 4.07 12.32; In93 3.29 -0.26 12.78; In102 3.61 6.19 12.91; In105 1.68 2.93 13.18; In107 5.30 3.38 13.11; O109 6.97 2.15 13.43; O110 5.53 5.43 13.40; O116 3.86 1.68 13.98; Mo121 3.91 1.76 15.78; F122 3.75 -0.07 16.03; F123 3.73 2.76 17.31; F124 4.94 3.37 15.30; F125 2.38 3.99 14.78; F126 5.62 1.26 16.28; F127 2.08 1.61 15.89", "the path's end": "O78 5.59 3.10 10.97; O89 3.39 3.90 12.37; In93 3.30 -0.28 12.75; In102 3.48 6.14 13.02; In105 1.67 3.03 13.23; In107 5.38 3.39 13.07; O109 7.00 2.14 13.47; O110 5.50 5.43 13.42; O116 4.11 1.54 14.01; Mo121 4.04 1.74 15.77; F122 3.19 0.19 16.22; F123 3.90 2.53 17.44; F124 4.97 3.39 15.37; F125 2.02 5.05 14.23; F126 5.66 0.97 16.17; F127 2.36 2.59 15.45"}, "run_times": ["search for a molecule's low forms with the learned potential OrbMol-v2 (7 atoms): 17 s on 8 vCPUs (Intel Xeon).", "search for the step's paths with the learned potential PET-MAD and D3(BJ) (127 atoms): 4,738 s on 16 vCPUs (AMD EPYC).", "r²SCAN+rVV10 relaxation, with the learned potential PET-MAD choosing the steps, 10 runs (120 to 127 atoms): 44 to 259 s each on 16 vCPUs (AMD EPYC, AMD EPYC 9755, Intel Xeon).", "r²SCAN+rVV10 single point, with a search for lower electronic states, 13 runs (120 to 127 atoms): 64 to 516 s each on 16 vCPUs (AMD EPYC, AMD EPYC 9755, Intel Xeon, Intel Xeon 6975P-C, Intel Xeon Platinum 8488C).", "r²SCAN+rVV10 relaxation of a molecule in the DFT code, with the learned potential PET-MAD choosing the steps (7 atoms): 23 s on 8 vCPUs (AMD EPYC).", "r²SCAN+rVV10 single point of a molecule in the DFT code, with a search for lower electronic states (7 atoms): 30 s on 8 vCPUs (AMD EPYC).", "r²SCAN+rVV10 search for saddles and their ends in the DFT code, with the learned potential PET-MAD choosing the steps (127 atoms): 1,513 s on 16 vCPUs (Intel Xeon).", "search for the lowest product with the learned potential PET-MAD and D3(BJ) (127 atoms): 710 s on 16 vCPUs (AMD EPYC).", "rev-vdW-DF2 single point, with a search for lower electronic states, 2 runs (120 to 127 atoms): 61 to 217 s each on 16 vCPUs (AMD EPYC, Intel Xeon).", "RPBE single point, with a search for lower electronic states, 2 runs (120 to 127 atoms): 54 to 102 s each on 16 vCPUs (AMD EPYC, Intel Xeon 6975P-C).", "HSE06-D3(BJ) single point, with a search for lower electronic states (127 atoms): 22 s on one H100.", "rev-vdW-DF2 single point of a molecule in the DFT code, with a search for lower electronic states (7 atoms): 23 s on 8 vCPUs (Intel Xeon).", "RPBE single point of a molecule in the DFT code, with a search for lower electronic states (7 atoms): 14 s on 8 vCPUs (Intel Xeon).", "HSE06-D3(BJ) single point of a molecule in the DFT code, with a search for lower electronic states (7 atoms): 9 s on one H200.", "HSE06-D3(BJ) single point, with a search for lower electronic states (120 atoms): 14 s on one H200.", "rev-vdW-DF2 single points on 3 structures in the DFT code, with a search for lower electronic states (127 atoms): 274 s on 16 vCPUs (AMD EPYC).", "RPBE single points on 3 structures in the DFT code, with a search for lower electronic states (127 atoms): 251 s on 16 vCPUs (AMD EPYC 9755).", "HSE06-D3(BJ) single points on 3 structures in the DFT code, with a search for lower electronic states (127 atoms): 50 s on one H100.", "r²SCAN+rVV10 force constants by finite differences in the DFT code, 5 runs (120 to 127 atoms): 538 to 2,871 s each on 16 vCPUs (AMD EPYC, AMD EPYC 9755, Intel Xeon).", "r²SCAN+rVV10 force constants by finite differences in the DFT code (7 atoms): 143 s on 8 vCPUs (AMD EPYC).", "rev-vdW-DF2 single points on 2 structures in the DFT code, with a search for lower electronic states (127 atoms): 318 s on 16 vCPUs (AMD EPYC 9755).", "RPBE single points on 2 structures in the DFT code, with a search for lower electronic states (127 atoms): 238 s on 16 vCPUs (AMD EPYC 9755).", "HSE06-D3(BJ) single points on 2 structures in the DFT code, with a search for lower electronic states (127 atoms): 43 s on one H100."]}